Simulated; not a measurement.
{"material": "amorphous ZrO₂", "defect": "Be in place of Zr", "method": "These results are calculated by density functional theory, in the hybrid HSE06 unless a key names another functional. The film is modelled by 6 periodic cells, with no surface, which were chosen from 12 for a low energy and a wide gap. First the learned potential PET-MAD-S 1.6 quenched them from the melt at about 70 K/ps, with springs to keep hot anions from pairing. r²SCAN then aged each by keeping whichever of over 100 local disturbances lowered it, and r²SCAN+rVV10 relaxed it to zero stress. Plain r²SCAN then relaxed its atoms once more. Each site is a random Zr atom of a cell. The film only relaxes about the defect, and isn't melted or annealed with it, so an impurity that was there during growth may be bonded otherwise. Our plane-wave PAW DFT code relaxed each charge at fixed volume and spin, first in r²SCAN (500 eV) from distorted starts and from the neighbouring charges' structures, and then in HSE06 (450 eV) from the best of those, at Γ. Spin–orbit coupling and zero-point motion are left out. Charged cells have Kumagai and Oba's correction, and vertical levels that of Gake et al., both in our own code, with the film's dielectric constants from perturbation theory in r²SCAN, at Γ in one to three of its cells.", "known_error": "In our tests, mostly on vacancies, H and main-group guests in oxides and nitrides, a site's thermodynamic level in HSE06 moved by 0.05 eV in VASP at the same structures (root mean square), by 0.2 in a cell four times as large, and by 0.2 with 60% more starts, which moved a mean of six sites by 0.1. Most hardly moved, and a few by 1 eV or more. Those starts moved HSE06's vertical levels by 0.4 eV, and formation energies in both HSE06 and r²SCAN by 0.2, apart from two sites in Si₃N₄. Where we compared them, HSE06's gaps of such cells lay from about 1.5 eV under measured ones (SiO₂ and AlN) to about 1 over (Nb₂O₅), so whether a level near an edge is in a real film's gap isn't settled.", "check_against_measurements": "In HSE06, eleven vertical levels in amorphous oxides were 0.9 eV from measured absorption, photoemission and detrapping energies (root mean square), which misses our bar of 0.6, though an absorption also has the attraction that these leave out. The error in a change was 1.2 eV, against 2.1 for predicting none. HSE06's thermodynamic levels in two silicate glasses failed against redox potentials in melts: under 80% of pairs were in order, and changes were worse than predicting none. A melt compensates each charge and these cells don't, and the errors follow the defect's charge, by about 1 eV for each unit.", "definitions": "A level is the Fermi level at which two relaxed charges are equal in energy, whatever barrier lies between them. A vertical level keeps the atoms of its first charge, and has no attraction between electron and hole. Each method's edges are its own highest filled and lowest empty levels of the same cell with nothing added. They can be tail states, and they and the film's own traps can lie on the miscoordinated atoms that a fast quench leaves. U is the level at which a charge gains an electron less that at which it loses one. It is given only at sites where every carrier is on or beside the defect, and the spin on the Be changes in both steps with no bond between anions made or broken, so its mean needn't be the difference of the mean levels. A carrier counts as spread if under about half of it lies in a sphere of 15 atoms' volume. So small a cell can't hold a shallow, hydrogen-like state. A state with no unpaired electron is spin-restricted. Each method has its own state of each charge, which is the lowest that it found, except that one with a spread carrier has to be 0.7 eV lower to count, and one with a carrier trapped elsewhere 0.5 eV. Charges that weren't tried can be lower, as the film itself can trap further carriers. A bond is any contact within 0.45 Å of the covalent radii's sum that no third atom bridges at over 80°. Formation energies have the Fermi level at the method's own valence edge, and exchange atoms with hcp Be and ω-Zr. They leave out what the glass itself gained, where undoing the defect shows a gain. If the Be held all the change, its formal valence would be the charge plus 4. An atom's spin or share is that in its Voronoi cell.", "charges_tried": ["0", "−1", "−2"], "site": "2 of 6", "place_angstrom": [8.09, 9.03, 5.37], "bonds_of_the_Zr_that_was_there_in_r2scan": "O at 2.08, O at 2.09, O at 2.11, O at 2.11, O at 2.15, O at 2.19, O at 2.37 Å", "the_host_cells_atoms_by_number_of_bonds_in_r2scan": {"O": {"2": 3, "3": 43, "4": 26}, "Zr": {"5": 1, "6": 15, "7": 16, "8": 4}}, "structure_before_relaxing_made_from_the_r2scan_host": {"lattice_angstrom": [[10.861, 0.151, -0.11], [0.15, 10.76, 0.045], [-0.113, 0.045, 11.464]], "positions_angstrom": {"O1": [0.73, 4.31, 7.29], "O2": [6.19, 6.11, 2.67], "O3": [8.78, 1.59, 7.95], "O4": [4.35, 8.71, 2.46], "O5": [4.2, 3.57, 3.59], "O6": [9.13, 3.8, 9.23], "O7": [7.6, 9.47, 9.8], "O8": [1.07, 7.69, 3.89], "O9": [5.86, 8.81, 6.15], "O10": [7.68, 1.45, 10.52], "O11": [7.83, 4.8, 4.19], "O12": [6.76, 4.52, 10.33], "O13": [4.13, 9.44, 11.27], "O14": [4.54, 1.29, 11.32], "O15": [1.92, 7.58, 10.97], "O16": [0.41, 2.26, 9.18], "O17": [2.06, 2.89, 0.31], "O18": [6.11, 3.83, 1.19], "O19": [1.89, 5.22, 5.14], "O20": [6.24, 3.5, 5.52], "O21": [0.19, 0.56, 0.43], "O22": [4.6, 7.07, 7.99], "O23": [7.41, 7.14, 4.8], "O24": [0.77, 10.2, 3.79], "O25": [3.66, 10.44, 4.67], "O26": [0.07, 10.2, 6.84], "O27": [3.08, 10.4, 7.68], "O28": [3.69, 4.33, 6.91], "O29": [3.76, 1.9, 5.94], "O30": [10.2, -0.07, 9.42], "O31": [2.92, 2.02, 8.66], "O32": [1.68, 2.32, 4.25], "O33": [6.6, 6.89, 9.81], "O34": [0.8, 1.76, 6.66], "O35": [5.22, 6.02, 5.3], "O36": [10.17, 5.62, 4.28], "O37": [10.24, 1.79, 2.98], "O38": [8.07, 9.63, 7.39], "O39": [2.84, 6.3, 2.16], "O40": [9.06, 10.29, 1.9], "O41": [8.75, 6.04, 10.92], "O42": [6.71, 9.46, 3.83], "O43": [2.85, 5.44, 9.22], "O44": [2.15, 10.86, 10.16], "O45": [7.63, 2.49, 3.04], "O46": [9.8, 7.99, 6.16], "O47": [0.65, 5.04, 10.47], "O48": [8.58, 4.92, 1.79], "O49": [0.96, 8.74, 9.03], "O50": [7.55, 6.92, 7.42], "O51": [1.6, 6.89, 7.17], "O52": [6.26, 4.65, 7.89], "O53": [5.37, 1.07, 2.92], "O54": [9.03, 4.99, 6.86], "O55": [10.57, 6.73, 1.85], "O56": [10.1, 6.87, 8.51], "O57": [10.09, 3.06, 0.39], "O58": [6.09, 0.96, 6.67], "O59": [9.24, 8.35, 3.64], "O60": [0.41, 4.04, 2.4], "O61": [6.71, 10.44, 1.16], "O62": [7.72, 7.58, 1.28], "O63": [10.16, 8.82, 0.2], "O64": [8.83, 10.87, 4.72], "O65": [4.8, 6.33, 11.43], "O66": [9.67, 2.81, 5.3], "O67": [4.3, 3.73, 10.22], "O68": [3.55, 7.81, 4.91], "O69": [1.77, 8.99, 1.58], "O70": [2.76, 0.76, 2.15], "O71": [5.67, 1.89, 8.96], "O72": [5.43, 10.08, 8.53], "Zr73": [6.92, 5.76, 0.53], "Zr74": [5.48, 7.71, 4.08], "Zr75": [2.1, 3.29, 6.04], "Zr76": [3.45, 6.35, 6.39], "Zr77": [9.7, 1.86, 10.3], "Zr78": [2.2, 3.52, 9.95], "Zr79": [5.98, 2.73, 10.94], "Zr80": [10.01, 8.99, 7.95], "Zr81": [4.66, 10.47, 6.44], "Zr82": [8.51, 6.56, 3.11], "Zr83": [-0.11, 6.03, 6.3], "Zr84": [7.44, 0.43, 2.96], "Zr85": [0.94, 1.93, 1.68], "Zr86": [8.24, 5.58, 8.99], "Zr87": [4.92, 5.52, 9.45], "Zr88": [8.14, 9.26, 0.3], "Zr89": [9.41, 3.56, 3.41], "Zr90": [4.7, 10.61, 1.38], "Zr91": [6.38, 8.25, 8.31], "Zr92": [7.22, 0.53, 8.55], "Zr93": [1.25, 6.65, 9.27], "Zr94": [5.25, 2.88, 7.09], "Zr95": [7.05, 5.39, 6.02], "Zr96": [2.51, 9.1, 3.61], "Zr97": [10.63, 8.91, 2.32], "Zr98": [10.33, 5.08, 0.46], "Zr99": [10.6, 0.93, 4.9], "Zr100": [3.9, 0.38, 9.58], "Zr101": [9.94, 3.18, 7.4], "Zr102": [0.9, 9.53, 11.03], "Zr103": [3.56, 7.54, 0.77], "Zr104": [1.12, 0.43, 8.23], "Zr105": [6.09, 3.96, 3.24], "Zr106": [1.28, 5.77, 3.23], "Zr107": [3.61, 1.68, 3.81], "Be108": [8.09, 9.03, 5.37]}}, "gap_in_hse06_ev": 5.35, "gap_in_r2scan_ev": 4.2, "levels": [{"charges": "0/−1", "above_valence_edge_in_hse06_ev": 2.07, "below_conduction_edge_in_hse06_ev": 3.28, "above_valence_edge_in_r2scan_ev": 1.43, "notes_on_hse06": ["Here a carrier lies mainly on the film's atoms beyond the defect's first neighbours at charge −1, in a trap that the film has anyway or that the defect made."]}, {"charges": "−1/−2", "above_valence_edge_in_hse06_ev": 1.26, "below_conduction_edge_in_hse06_ev": 4.09, "above_valence_edge_in_r2scan_ev": 0.21, "notes_on_hse06": ["Here a carrier lies mainly on the film's atoms beyond the defect's first neighbours at charge −1, in a trap that the film has anyway or that the defect made."]}, {"charges": "0/−2", "above_valence_edge_in_hse06_ev": 1.67, "below_conduction_edge_in_hse06_ev": 3.68, "above_valence_edge_in_r2scan_ev": 0.82}], "states_in_hse06": [{"charge": "0", "unpaired_electrons": 0, "carriers": "on or beside the defect", "lowest_of_the_charges_tried_at_fermi_levels": "below 1.67 eV", "formation_energy_in_r2scan_ev": 7.77, "bonds_of_the_added_Be": "O at 1.57, O at 1.61, O at 1.67, O at 1.68 Å", "new_bonds_between_anions": ["O42–O64 at 1.44 Å"], "other_minima": [{"uncorrected_energy_over_this_in_hse06_ev": -0.07, "unpaired_electrons": 0, "carriers": "some trapped elsewhere in the film"}], "unpaired_electrons_tried_in_either_method": [0, 2], "starts": {"HSE06": 2, "r²SCAN": 25}, "largest_force_ev_per_angstrom": 0.025, "relaxed_positions_of_atoms_that_moved_over_0.15_angstrom": {"O4": [4.38, 8.69, 2.6], "O5": [4.27, 3.44, 3.52], "O7": [7.32, 9.6, 10.04], "O9": [5.58, 8.86, 5.91], "O13": [4.19, 9.39, 11.4], "O23": [7.42, 7.34, 4.74], "O25": [3.41, 10.44, 4.79], "O32": [1.69, 2.22, 4.36], "O38": [8.06, 9.53, 7.71], "O42": [7.98, 10.0, 4.84], "O46": [9.75, 7.94, 6.0], "O53": [5.4, 0.72, 3.28], "O59": [9.29, 8.26, 3.53], "O61": [6.7, 10.36, 1.42], "O64": [8.89, 11.12, 4.81], "O68": [3.42, 7.66, 4.93], "Zr74": [5.4, 7.65, 4.28], "Zr80": [9.99, 9.0, 7.69], "Zr84": [7.51, 0.5, 3.08], "Zr99": [10.85, 1.01, 4.88], "Be108": [8.64, 8.46, 4.95]}}, {"charge": "−1", "unpaired_electrons": 1, "carriers": "some trapped elsewhere in the film", "formation_energy_in_r2scan_ev": 9.2, "correction_included_in_hse06_ev": 0.34, "bonds_of_the_added_Be": "O at 1.52, O at 1.56, O at 1.59 Å", "atoms_with_most_spin": [{"atom": "O42", "spin": 0.79, "from_the_added_atom_angstrom": 2.9, "bonds": "Zr at 2.10, Zr at 2.16 Å"}, {"atom": "O53", "spin": 0.17, "from_the_added_atom_angstrom": 4.8, "bonds": "Zr at 2.08, Zr at 2.18, Zr at 2.24 Å"}], "other_minima": [{"uncorrected_energy_over_this_in_hse06_ev": 0.29, "unpaired_electrons": 1}, {"uncorrected_energy_over_this_in_hse06_ev": 0.44, "unpaired_electrons": 1}, {"uncorrected_energy_over_this_in_hse06_ev": 0.51, "unpaired_electrons": 1, "carriers": "on or beside the defect"}], "unpaired_electrons_tried_in_either_method": [1], "starts": {"HSE06": 4, "r²SCAN": 17}, "largest_force_ev_per_angstrom": 0.034, "relaxed_positions_of_atoms_that_moved_over_0.15_angstrom": {"O2": [6.26, 5.96, 2.61], "O5": [4.26, 3.45, 3.49], "O7": [7.41, 9.59, 9.98], "O9": [5.54, 8.76, 6.23], "O38": [8.04, 9.56, 7.63], "O42": [6.62, 9.62, 3.91], "O46": [9.91, 8.11, 5.97], "O53": [5.45, 0.87, 3.14], "O56": [10.09, 6.87, 8.34], "O61": [6.8, 10.49, 1.29], "O64": [9.09, 10.61, 4.71], "Zr74": [5.46, 7.86, 4.37], "Zr80": [9.98, 9.05, 7.76], "Zr84": [7.64, 0.42, 3.07], "Be108": [9.31, 9.04, 4.87]}}, {"charge": "−2", "unpaired_electrons": 0, "lowest_of_the_charges_tried_at_fermi_levels": "above 1.67 eV", "formation_energy_in_r2scan_ev": 9.4, "correction_included_in_hse06_ev": 0.78, "bonds_of_the_added_Be": "O at 1.52, O at 1.57, O at 1.59 Å", "unpaired_electrons_tried_in_either_method": [0], "starts": {"HSE06": 2, "r²SCAN": 13}, "largest_force_ev_per_angstrom": 0.032, "relaxed_positions_of_atoms_that_moved_over_0.15_angstrom": {"O2": [6.29, 5.87, 2.59], "O7": [7.41, 9.58, 9.98], "O9": [5.56, 8.79, 6.28], "O18": [6.2, 3.7, 1.17], "O38": [8.04, 9.56, 7.63], "O42": [6.58, 9.61, 3.9], "O45": [7.72, 2.39, 3.13], "O46": [9.9, 8.1, 5.98], "O56": [10.08, 6.87, 8.34], "O64": [9.1, 10.59, 4.73], "Zr74": [5.56, 8.0, 4.39], "Zr80": [9.98, 9.04, 7.77], "Zr84": [7.51, 0.31, 3.1], "Be108": [9.26, 9.02, 4.87]}}]}